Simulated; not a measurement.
{"formula": "CrPaO4", "space_group": "Pbcn", "property": "Bader charges", "method": {"name": "r²SCAN+U (U = 1 eV on Cr), with Bader's analysis of the density", "program": "our DFT code", "known_error": "In our tests on over 100 crystals, our DFT code's and VASP's mean charges of an element differed by 0.01 e in the median, and by about 0.3 e at most, in perchlorates, where our DFT code's match a calculation with all the electrons."}, "notes": ["A Bader charge is not an oxidation state: in a salt it's usually smaller, and in an alloy it also counts how the atoms share the space.", "Our own script averages the atoms' charges, and gives any maximum of the density on a bond between two like atoms of a non-metal or metalloid to those atoms.", "The values leave out spin–orbit coupling.", "The remaining notes are on the crystal's structure and ground state.", "Few compounds of Pa have been made, so a missing competing phase is likelier than usual.", "In our tests on oxides, the gap in r²SCAN with a U missed measured ones by 0.5 eV on average, and was about as often too wide as too narrow.", "With spin–orbit coupling a gap in r²SCAN+U is usually too narrow, so it needn't be nearer the real one than the gap without.", "r²SCAN+U can choose the wrong magnetic order, or give one to a crystal that really has none."], "structure": {"cell": {"a": 4.965, "b": 11.874, "c": 5.076}, "sites": [["Cr", "4c", 0, 0.0627, 0.25], ["Pa", "4c", 0, 0.3348, 0.25], ["O", "8d", 0.2171, 0.1879, 0.0933], ["O", "8d", 0.2248, 0.0509, 0.5686]], "relaxed_in": "r²SCAN+U (U = 1 eV on Cr)", "starting_structure": "a guess, made by putting other elements into another crystal's structure, and relaxing or resizing it with learned potentials"}, "values": {"mean_charges_e": {"Cr": 1.89, "Pa": 3.04, "O": -1.23}, "mean_basin_volumes_Å3": {"Cr": 7.6, "Pa": 15.7, "O": 12.9}}, "ground_state": {"method": "r²SCAN+U", "program": "our DFT code", "energy_above_hull_meV_per_atom": 0, "magnetic_order": "antiferromagnetic"}, "run_times": {"this_property": ["Our DFT code, r²SCAN+U single point with Bader charges (24 atoms, 144 k-points, spin-polarised): 2.3 min on 16 vCPUs (Intel Xeon)."]}}